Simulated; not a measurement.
{"formula": "PdAg2Au", "space_group": "I4/mmm", "property": "orbital make-up of the electronic states", "method": {"name": "r²SCAN, with Löwdin's projections of the states", "program": "our DFT code", "known_error": "In our tests on 61 crystals, our DFT code and VASP agreed within 0.05 eV on a centre and 1 point on a share nine times in ten, but another choice of orbitals often changes a share by 10 to 60% of itself, and typically moves a centre by 0.1 eV, or by 0.3 for an early metal's d and 0.7 for a metal's p."}, "notes": ["Our DFT code projects the states on free atoms' orbitals, made orthogonal by Löwdin's method, and our own script averages over energy, so counts and shares are approximate.", "A shell's centre is the mean energy of the middle 80% of its filled states, over all its element's atoms, and its marks are the means around their 10% and 90% points. Its count includes its share of the bonds, so a formally empty shell has one too.", "Energies are from the Fermi level, and states are counted down to −12 eV. A shell may have gaps between its marks, so its centre is a mean and needn't be a level. Weight in a distant band can pull a mark far out, and the centre too.", "Densities of states are of both spins, and are converged to about 5%, except beside narrow peaks and in dips. Those at the Fermi level are averaged over about 0.1 eV, so beside a steep edge they take in its tail.", "These states are calculated without spin–orbit coupling, which would split Au 5d."], "caution": "Some of these results are doubtful; see the notes after them.", "values": {"filled_shells": {"Pd 4d": {"electrons_per_atom": 9.5, "centre_eV": -2.07, "lower_mark_eV": -4.7, "upper_mark_eV": -1.1}, "Ag 4d": {"electrons_per_atom": 9.9, "centre_eV": -4.46, "lower_mark_eV": -5.9, "upper_mark_eV": -2.6}, "Au 5d": {"electrons_per_atom": 9.8, "centre_eV": -4.15, "lower_mark_eV": -5.8, "upper_mark_eV": -2.1}}, "states_at_the_fermi_level_per_eV_per_atom": 0.28, "mean_states_per_eV_per_atom_in_ranges_from_the_fermi_level": {"−1.5 to 0 eV": 0.88, "−0.3 to 0 eV": 0.28, "0 to 0.3 eV": 0.27, "0 to 1.5 eV": 0.25}, "shares_at_the_fermi_level_percent": {"Pd 4d": 20, "Ag 4d": 11, "Au 5d": 5, "the rest": 64}, "states_at_the_fermi_level_per_eV_per_atom_of_its_element": {"Pd 4d": 0.23, "Ag 4d": 0.061, "Au 5d": 0.055}}, "structure": {"cell": {"a": 4.059, "c": 8.087}, "sites": [["Pd", "2a", 0, 0, 0], ["Ag", "4d", 0, 0.5, 0.25], ["Au", "2b", 0, 0, 0.5]], "relaxed_in": "r²SCAN", "starting_structure": "a calculated one from the Alexandria database"}, "ground_state": {"method": "r²SCAN", "program": "our DFT code", "energy_above_hull_meV_per_atom": 0, "magnetic_order": "none"}, "notes_on_the_results": {"notes": ["Within 1.5 eV of the Fermi level the density of states, per eV and atom and averaged over about 0.1 eV, is highest (2.78) at −1.35 eV. It stays above half of that from −1.88 to −1.18 eV, which reaches beyond those 1.5 eV. Within 1.5 eV of the Fermi level it is lowest (0.23) at +0.80 eV.", "The rest of the states lies in shells that aren't named, such as most elements' outer s, or in no orbital, as between the atoms. At the Fermi level it is so large that the named shells are a poor description. Most metals' empty p shells aren't projected on, so their neighbours' counts and shares take in part of that weight."]}, "run_times": {"this_property": ["Our DFT code, r²SCAN single point with density of states (4 atoms, 10×10×10 k-mesh, 18×18×18 k-mesh for the density of states): 53 s on 4 vCPUs (Intel Xeon)."]}}